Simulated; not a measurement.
{"formula": "Zr5MoN6", "space_group": "C2/m", "property": "plasma frequency and Fermi velocity", "method": {"name": "r²SCAN", "program": "The DFT code and BoltzTraP2 26.3.1", "known_error": "In our tests on 28 metals, its plasma frequencies missed the measured ones by 13% in the median and were mostly too high, most of all in the magnets Fe and FeSn, at 1.7 and 2.6 times the measured."}, "notes": ["BoltzTraP2 interpolated the bands from 1233 irreducible k-points. The sums over the Fermi surface are at 300 K, without spin–orbit coupling. The plasma frequency is Drude's, unscreened. All electrons are taken to have one mean free path λ, which isn't calculated. Correlations that make electrons heavier are left out."], "values": {"plasma_frequency_eV": 5.39, "rms_fermi_velocity_1e5_m_per_s": 5.68, "resistivity_times_mean_free_path_1e-16_ohm_m2": 10.2, "lowest_plasma_frequency_eV": 4.5, "highest_plasma_frequency_eV": 6.65, "resistivity_times_mean_free_path_along_best_axis_1e-16_ohm_m2": 7.1, "resistivity_times_mean_free_path_along_worst_axis_1e-16_ohm_m2": 13.7}, "structure": {"cell": {"a": 5.568, "b": 9.664, "c": 5.543, "beta": 109.32}, "sites": [["Zr", "2a", 0, 0, 0], ["Zr", "4g", 0, 0.3408, 0], ["Zr", "4h", 0, 0.1658, 0.5], ["Mo", "2d", 0, 0.5, 0.5], ["N", "4i", 0.2447, 0, 0.7475], ["N", "8j", 0.2466, 0.1701, 0.2469]], "relaxed_in": "r²SCAN", "starting_structure": "a calculated one from the Alexandria database"}, "ground_state": {"method": "r²SCAN", "program": "dft", "energy_above_hull_meV_per_atom": 65, "magnetic_order": "none"}, "notes_on_the_results": {"notes": ["The plasma frequency is 6.65 eV at 4° from [10−1], 4.78 at 4° from [101] and 4.50 along b, with a root mean square of 5.39. On their own k-mesh, these sums have 0.40 states per eV and atom at the Fermi level.", "The resistivity times λ is 7.10 × 10⁻¹⁶ Ω m² at 5° from [10−1], 12.4 at 5° from [101] and 13.7 along b, with a harmonic mean of 10.2."]}, "run_times": {"this_property": ["r²SCAN single point with band energies, 5 runs (12 atoms, 288 k-points): from 10 s (bands at 159 k-points) to 27 s (bands at 1,233 k-points) on 16 vCPUs (AMD EPYC), summing to 79 s.", "BoltzTraP2, band interpolation and Boltzmann transport, 3 runs (12 atoms, 4 bands): from 6 s (159 irreducible k-points) to 11 s (1,233 irreducible k-points) on 4 vCPUs (AMD EPYC), summing to 24 s.", "Together these used 23 vCPU-minutes."]}}